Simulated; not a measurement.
{"formula": "NaTa3O8", "space_group": "Ibam", "property": "lattice thermal conductivity", "of": {"temperature_K": 300}, "method": {"name": "the phonons' Boltzmann equation with three-phonon, four-phonon and isotope scattering, and wave-like tunnelling between branches, on forces from r²SCAN", "program": "The DFT code, phono3py 4.13 and FourPhonon 1.3, with our own scripts for the force constants", "known_error": "In our test of r²SCAN near 300 K on 44 crystals that are bonded in three dimensions, it lay typically 13% above single crystals' measured values and 50% above polycrystals', and one in ten was off by a factor of 2."}, "notes": ["The conductivity is a mean over directions, for the perfect lattice as it is at 0 K, whether or not that survives to this temperature.", "The force constants were fitted to the forces in 58 randomly displaced supercells, with Born charges found by perturbation theory with r²SCAN.", "The strongest bonds set the cubic forces' share, which says little of a loosely held atom.", "The carriers' medians are weighted by the heat that each mode carries, and that of the free path needn't be the product of the other two. These medians follow whichever modes still carry the heat, so more scattering can raise them.", "Branches are counted from the lowest at each wavevector.", "The phonons' mesh has 250 wavevectors, and a listed mode's share of the heat is that of all its equivalent wavevectors together. The modes nearest Γ also stand for the longer waves that the mesh misses, so their shares, and those of the lowest frequencies, depend on the mesh.", "Tunnelling between branches is in the conductivity, and is left out of the shares of the heat and of the medians.", "An element's sites are numbered in the order in which the structure lists them.", "Wavevectors q are in the reciprocal axes of the conventional cell. After ≡ comes the shortest equivalent one.", "The values leave out spin–orbit coupling.", "The remaining notes are on the crystal's structure and ground state.", "A real form can lie above another if it is made at high pressure or temperature. DFT can also misrank two forms, as r²SCAN puts rutile above anatase, and hcp Co above bcc.", "In a wide-gap oxide of Ti, V, Nb, Ta, Mo or W, the gap in r²SCAN is typically 0 to 15% below the measured edge of absorption, by our tests."], "caution": "The crystal's structure or ground state is in some doubt; see the notes after the results.", "structure": {"cell": {"a": 7.244, "b": 10.411, "c": 7.024}, "sites": [["Na", "4a", 0, 0, 0.25], ["Ta", "4b", 0.5, 0, 0.25], ["Ta", "8j", 0.2395, 0.2628, 0], ["O", "8j", 0.0112, 0.8272, 0], ["O", "8j", 0.115, 0.4298, 0], ["O", "16k", 0.1947, 0.358, 0.2968]], "relaxed_in": "r²SCAN", "starting_structure": "a measured one from the Crystallography Open Database"}, "values": {"conductivity_W_per_m_K": 3.1, "conductivity_by_axis_W_per_m_K": {"a": 4.0, "b": 3.0, "c": 2.4}, "isotopically_pure_conductivity_W_per_m_K": 3.1, "conductivity_in_100_nm_grains_W_per_m_K": 2.7, "conductivity_by_axis_within_one_100_nm_grain_W_per_m_K": {"a": 3.4, "b": 2.5, "c": 2.3}, "frequency_below_which_heat_is_carried_in_100_nm_grains_cm-1": {"50%": 96, "90%": 578}, "percent_of_heat_by_the_lowest_three_branches_in_100_nm_grains": 44, "lattice_thermal_diffusivity_mm2_per_s": 1.1, "isochoric_heat_capacity_MJ_per_m3_K": 2.81, "heat_carriers": {"median_free_path_nm": 7.5, "median_speed_km_per_s": 2.8, "median_lifetime_ps": 2.7, "percent_of_heat_capacity_that_carries_half_the_heat": 1.7}, "frequency_below_which_heat_is_carried_cm-1": {"50%": 81, "90%": 474}, "percent_of_heat_by_frequency_cm-1": {"0 to 100": 61, "100 to 200": 14, "200 to 300": 7, "300 to 400": 5, "400 to 500": 3, "500 to 600": 2, "600 to 700": 3, "over 700": 5}, "percent_of_heat_by_branch": {"1": 10, "2": 19, "3": 23, "4": 7, "5": 3, "6": 1, "7 to 72": 37}, "modes_that_carry_the_most_heat": [{"branch": 3, "at": "q = (0, 1/5, 0)", "equivalent_wavevectors": 2, "frequency_cm-1": 42, "speed_km_per_s": 6.4, "lifetime_ps": 22, "percent_of_heat": 5.6}, {"branch": 3, "at": "q = (1/5, 0, 0)", "equivalent_wavevectors": 2, "frequency_cm-1": 59, "speed_km_per_s": 5.9, "lifetime_ps": 12, "percent_of_heat": 4.6}, {"branch": 3, "at": "q = (1/5, 1/5, 0)", "equivalent_wavevectors": 4, "frequency_cm-1": 72, "speed_km_per_s": 5.4, "lifetime_ps": 8.4, "percent_of_heat": 4.2}, {"branch": 2, "at": "q = (1/5, 0, 0)", "equivalent_wavevectors": 2, "frequency_cm-1": 38, "speed_km_per_s": 4.0, "lifetime_ps": 15, "percent_of_heat": 2.5}, {"branch": 2, "at": "q = (0, 1/5, 0)", "equivalent_wavevectors": 2, "frequency_cm-1": 25, "speed_km_per_s": 3.4, "lifetime_ps": 26, "percent_of_heat": 1.9}, {"branch": 2, "at": "q = (1/5, 1/5, 0)", "equivalent_wavevectors": 4, "frequency_cm-1": 38, "speed_km_per_s": 2.6, "lifetime_ps": 16, "percent_of_heat": 1.9}, {"branch": 2, "at": "q = (1/5, 2/5, 0)", "equivalent_wavevectors": 4, "frequency_cm-1": 56, "speed_km_per_s": 3.5, "lifetime_ps": 12, "percent_of_heat": 1.9}, {"branch": 1, "at": "q = (1/5, 0, 0)", "equivalent_wavevectors": 2, "frequency_cm-1": 28, "speed_km_per_s": 2.9, "lifetime_ps": 19, "percent_of_heat": 1.8}], "heat_capacity_weighted_anharmonic_linewidth_percent_of_frequency": 3.7, "cubic_forces_at_classical_thermal_displacements_percent_of_harmonic": 12, "four_phonon_percent_of_heat_carrying_phonons_scattering": 13, "tunnelling_percent_of_conductivity": 24}, "ground_state": {"method": "r²SCAN", "program": "dft", "energy_above_hull_meV_per_atom": 8, "magnetic_order": "none"}, "notes_on_the_results": {"notes": ["The conductivity would be 15% higher without four-phonon scattering, and unchanged in the relaxation-time approximation.", "Our own correction for the longest sound waves, which phono3py's mesh samples poorly, gives 9% of the conductivity.", "The grains' walls are taken to scatter every phonon. The conductivity in grains includes 0.74 W/(m K) of tunnelling, which was calculated again with the walls' scattering added to the modes' widths. The values by axis within one grain include tunnelling.", "Tunnelling isn't calculated again for the mean values without four-phonon scattering and with one isotope of each element, but is held at 0.74 W/(m K).", "By the fitted force constants, the lowest optical mode at Γ is 74 cm⁻¹, with 88% of its kinetic energy on Ta (63% on Ta2 and 25% on Ta1); and the lowest mode of the waves that double the cell, at the zone-boundary point q = (0, 0, 1) ≡ (0, 1, 0), is 52 cm⁻¹, with 84% of its kinetic energy on Ta (84% on Ta2) and 16% on O (10% on O3). A mode can be low because its atoms are heavy, so these shares needn't show which atom is held most loosely.", "A separate calculation of its harmonic spectrum, by frozen waves, found no imaginary mode at its own wavevectors.", "The remaining notes are on the crystal's structure and ground state.", "The crystal lies 8 meV per atom above another structure of this formula, one built by analogy with a form of LiTa₃O₈, in space group C2/c."]}, "run_times": {"this_property": ["Drawing of randomly displaced supercells: 2 s on 4 vCPUs (AMD EPYC).", "r²SCAN single point, 42 runs: from 9 s (120 atoms, 2 k-points) to 33 s (120 atoms, 9 k-points) on 16 vCPUs, summing to 10 min.", "r²SCAN single point, 20 runs: from 17 s (72 atoms, 4 k-points) to 27 s (96 atoms, 2 k-points) on 4 vCPUs (AMD EPYC), summing to 7.8 min.", "r²SCAN DFPT permittivity and Born charges with their ground state (24 atoms, 48 k-points, further k-points of its own for the field's response): 20 s on 4 vCPUs (AMD EPYC 9R45).", "phono3py and FourPhonon, phonon Boltzmann transport with three-phonon scattering and randomly sampled four-phonon processes, after a fit of force constants to given forces (24 atoms, 250 three-phonon q-points): 3.8 min on 16 vCPUs (AMD EPYC).", "Together these used 4.3 vCPU-hours."]}}